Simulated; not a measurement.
{"formula": "MgAl2Se4", "space_group": "R-3m", "property": "band gap under pressure", "method": {"name": "r²SCAN+rVV10, from cells of slightly less and more volume with the shape and atoms relaxed, at 0 K", "program": "dft", "known_error": "In our tests of r²SCAN on nine mostly stiff crystals without moments, the gap's dE/d ln V was on average 1.0 eV from the measured one and its dE/dP 7 meV per GPa, though a soft crystal's error per GPa can be many times that."}, "notes": ["Its molecules, chains or layers are only weakly bound to one another, so the modulus, and any slope per GPa, is rough.", "The remaining notes are on the crystal's structure and ground state.", "The gap in r²SCAN+rVV10 is typically 20 to 30% too narrow, by our tests."], "caution": "The crystal's structure or ground state is in some doubt; see the notes after the results.", "structure": {"cell": {"a": 3.875, "c": 38.693}, "sites": [["Mg", "3a", 0, 0, 0], ["Al", "6c", 0, 0, 0.2372], ["Se", "6c", 0, 0, 0.1234], ["Se", "6c", 0, 0, 0.2962]], "relaxed_in": "r²SCAN+rVV10", "starting_structure": "a calculated one from the Materials Project"}, "values": {"gap_slope_with_pressure_meV_per_GPa": 77.7, "gap_slope_with_log_volume_eV": -2.61, "least_direct_gap_slope_with_log_volume_eV": -2.61, "hydrostatic_bulk_modulus_GPa": 33.6}, "ground_state": {"method": "r²SCAN+rVV10", "program": "dft", "energy_above_hull_meV_per_atom": 23, "band_gap_eV": 1.74, "magnetic_order": "none"}, "notes_on_the_results": {"notes": ["With 2% less and more volume (steps of 0.02 in ln V), and the shape and atoms relaxed, the pressure changes by +0.76 and −0.58 GPa, which is a bulk modulus of 33.6 GPa. Each 1% of volume changes a by 0.20% and c by 0.61%.", "The r²SCAN+rVV10 gap changes by +57 meV when squeezed and by −48 meV when stretched, so dE/d ln V is −2.61 eV and dE/dP is 77.7 meV per GPa.", "The gap stays direct, so the least direct gap has nearly the same slope.", "The remaining notes are on the crystal's structure and ground state.", "The crystal lies 23 meV per atom above another structure of this formula, one built by analogy with a form of ZnAl₂Se₄, in space group I-4."]}, "run_times": {"this_property": ["r²SCAN+rVV10 relaxation in a fixed cell, 7 runs (7 atoms, 256 k-points): from 5 s (1 step) to 15 s (5 steps) on 16 vCPUs (AMD EPYC), summing to 64 s.", "r²SCAN+rVV10 single point with band energies, 3 runs (7 atoms, bands at 20 k-points): from 7 s (100 k-points) to 7 s (64 k-points) on 4 vCPUs (AMD EPYC), summing to 21 s.", "Together these used 18 vCPU-minutes."]}}